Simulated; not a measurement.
{"formula": "Y3Co2Ga4", "space_group": "C2/m", "property": "plasma frequency and Fermi velocity", "method": {"name": "r²SCAN", "program": "The DFT code and BoltzTraP2 26.3.1", "known_error": "In our tests on 28 metals, its plasma frequencies missed the measured ones by 13% in the median and were mostly too high, most of all in the magnets Fe and FeSn, at 1.7 and 2.6 times the measured."}, "notes": ["BoltzTraP2 interpolated the bands from 2393 irreducible k-points. The sums over the Fermi surface are at 300 K, without spin–orbit coupling, averaged over magnetic domains. The plasma frequency is Drude's, unscreened. All electrons are taken to have one mean free path λ, which isn't calculated. Correlations that make electrons heavier are left out.", "These are the figures of the magnetic order that is given, and can change much with that order.", "The remaining notes are on the crystal's structure and ground state.", "r²SCAN puts the magnetic metals Cr, Fe and Co too low in energy beside many of their compounds, so one that has been made can seem unstable, most of all where that element is among its competing phases.", "r²SCAN can give a metal moments that are too large, or that the real one lacks, and can choose the wrong order."], "caution": "The crystal's structure or ground state is in some doubt; see the notes after the results.", "structure": {"cell": {"a": 10.523, "b": 4.249, "c": 8.198, "beta": 106.82}, "sites": [["Y", "2a", 0, 0, 0], ["Y", "4i", 0.3717, 0, 0.3115], ["Co", "4i", 0.3175, 0, 0.647], ["Ga", "4i", 0.1013, 0, 0.4112], ["Ga", "4i", 0.28, 0, 0.9244]], "relaxed_in": "r²SCAN", "starting_structure": "a calculated one from the Open Quantum Materials Database"}, "values": {"plasma_frequency_eV": 1.87, "rms_fermi_velocity_1e5_m_per_s": 2.21, "resistivity_times_mean_free_path_1e-16_ohm_m2": 34.0, "lowest_plasma_frequency_eV": 1.5, "highest_plasma_frequency_eV": 2.07, "resistivity_times_mean_free_path_along_best_axis_1e-16_ohm_m2": 29.1, "resistivity_times_mean_free_path_along_worst_axis_1e-16_ohm_m2": 45.8}, "ground_state": {"method": "r²SCAN", "program": "dft", "energy_above_hull_meV_per_atom": 33, "magnetic_order": "antiferromagnetic"}, "notes_on_the_results": {"notes": ["The plasma frequency is 2.07 eV along b, 1.98 at 18° from a and 1.50 at 18° from the normal to the ab plane, with a root mean square of 1.87. On their own k-mesh, these sums have 0.53 states per eV and atom at the Fermi level.", "The resistivity times λ is 29.1 × 10⁻¹⁶ Ω m² along b, 31.2 at 7° from [10−1] and 45.8 at 22° from [101], with a harmonic mean of 34.0.", "The remaining notes are on the crystal's structure and ground state.", "In its magnetic order, a distortion shifts atoms by up to 0.03 Å, which is averaged out in the structure that is given."]}, "run_times": {"this_property": ["r²SCAN single point with band energies, 12 runs (18 atoms, 240 k-points, spin-polarised): from 87 s (bands at 122 k-points) to 3.0 min (bands at 320 k-points) on 16 vCPUs (AMD EPYC), summing to 30 min.", "BoltzTraP2, band interpolation and Boltzmann transport, 4 runs (18 atoms, 16 bands): from 3 s (122 irreducible k-points) to 29 s (2,393 irreducible k-points) on 4 vCPUs (AMD EPYC), summing to 41 s.", "Together these used 8.0 vCPU-hours."]}}